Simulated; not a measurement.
{"formula": "Na2HgF6", "space_group": "Pnnm", "property": "band gap", "method": {"name": "HSE06, without phonons or spin–orbit coupling, but for the values that name the coupling", "program": "dft", "known_error": "We have no test on such magnets, and in our tests on 44 magnetic insulators of 3d metals HSE06 missed the measured gap by 0.7 eV on average."}, "notes": ["The least direct gap is taken within one spin.", "That is with the moments along c, and is only an estimate, since a magnet's band edges may be other states in the two methods.", "Coordinates of k are in the reciprocal axes of the conventional cell.", "The remaining notes are on the crystal's structure and ground state.", "r²SCAN can choose the wrong magnetic order, or give one to a crystal that really has none."], "structure": {"cell": {"a": 5.166, "b": 5.854, "c": 9.423}, "sites": [["Na", "4e", 0, 0, 0.1886], ["Hg", "2c", 0, 0.5, 0], ["F", "4g", 0.2005, 0.1925, 0], ["F", "8h", 0.2161, 0.6568, 0.1585]], "relaxed_in": "r²SCAN", "starting_structure": "a calculated one from the Alexandria database"}, "values": {"band_gap_eV": 2.6, "gap_type": "between opposite spins", "valence_top_at": "zone-boundary point k = (0.5, 0, 0.5)", "conduction_bottom_at": "zone-boundary point k = (0.5, 0, 0.5)", "least_direct_gap_eV": 3.28, "least_direct_gap_at": "Γ", "band_gap_with_spin_orbit_eV": 2.56, "sizes_of_the_largest_moments_within_atomic_spheres_μB": {"Hg": 0.6, "F": 0.24}}, "ground_state": {"method": "r²SCAN", "program": "dft", "energy_above_hull_meV_per_atom": 20, "band_gap_eV": 1.25, "band_gap_with_spin_orbit_eV": 1.2, "magnetic_order": "ferromagnetic"}, "notes_on_the_results": {"notes": ["The valence top is in the majority spin, and the conduction bottom in the other.", "The gap with spin–orbit coupling is HSE06's, less the 0.04 eV that the coupling takes from the gap in r²SCAN on this structure."]}, "run_times": {"this_property": ["HSE06 single point with band energies (18 atoms, 24 k-points, bands at 5 k-points, spin-polarised): 34 s on 16 vCPUs (Intel Xeon)."]}}